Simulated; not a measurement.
{"formula": "Rb3Fe2S4", "space_group": "Pnma", "property": "relaxed structure and formation energy", "method": {"name": "r²SCAN+rVV10", "program": "dft"}, "notes": ["A learned potential took the relaxation's first steps, and DFT finished it. No distortion of lower symmetry was looked for, except any that an order of spins or orbitals brings, so the crystal may be unstable against one.", "The hull is built from a list of measured and predicted phases of these elements, in the same method. Most of those were relaxed by a learned potential and then loosely by DFT, which in a few left the potential's cell as it was.", "In our tests the cohesive energies of 22 transition metals missed by 0.4 eV per atom on average, and a compound carries its elements' errors in proportion.", "A label such as Rb1 counts that element's sites, in the structure's order.", "The formation energy is relative to bcc Rb, ferromagnetic bcc Fe and orthorhombic S₈.", "Our list of phases has no other structure of this formula, so none was compared.", "Without a U, the gap in r²SCAN+rVV10 of a compound with moments on an open d shell can be several times too narrow.", "r²SCAN+rVV10 can choose the wrong magnetic order, or give one to a crystal that really has none."], "values": {"formation_energy_eV_per_atom": -1.119, "energy_above_hull_meV_per_atom": 0, "cohesive_energy_eV_per_atom": 3.86, "band_gap_eV": 1.28, "gap_is_direct": true, "least_direct_gap_eV": 1.28, "density_g_per_cm3": 3.42, "volume_Å3_per_atom": 26.76, "magnetic_order": "antiferromagnetic", "kind_of_order_is_decided_in_this_method": true, "net_moment_μB_per_formula_unit": 0.0, "dimensions_of_bonding": 3, "is_polar": false, "nearest_neighbours_Å": {"Fe–S": 2.27, "Rb–S": 3.22}, "neighbours": {"Rb1": "6 S at 3.22 to 3.35 Å [RbS₆ octahedron, angles 73 to 98°]", "Rb2": "7 S at 3.24 to 3.91 Å, 3 Rb (1 at 3.76, 1 at 3.85 and 1 at 3.94 Å) and 1 Fe at 3.83 Å [1 more S at 4.52 Å]", "Fe": "4 S at 2.27 to 2.34 Å and 2 Fe at 2.78 and 2.91 Å [FeS₄ tetrahedron, angles 99 to 116°]", "S1": "2 Fe at 2.31 Å (74° apart) and 6 Rb at 3.22 to 3.91 Å", "S2": "2 Fe at 2.27 Å (76° apart) and 4 Rb (2 at 3.24 and 2 at 3.35 Å)", "S3": "2 Fe at 2.28 and 2.34 Å (78° apart) and 5 Rb at 3.26 to 3.60 Å"}, "shortest_distances_of_other_pairs_Å": {"Rb–Rb": 3.71}, "lowest_mixture_of_other_formulas": [{"formula": "Rb4Fe2S5", "space_group": "P-1", "share_of_atoms": 0.815, "formation_energy_eV_per_atom": -1.143, "structure_is_from": "the Materials Project"}, {"formula": "RbFeS2", "space_group": "C2/c", "share_of_atoms": 0.148, "formation_energy_eV_per_atom": -1.054, "structure_is_from": "the Materials Project"}, {"formula": "Fe", "share_of_atoms": 0.037}], "energy_above_that_mixture_meV_per_atom": -32}, "structure": {"cell": {"a": 7.357, "b": 10.992, "c": 11.912}, "sites": [["Rb", "4c", 0.0815, 0.25, 0.2291], ["Rb", "8d", 0.0666, 0.0707, 0.8624], ["Fe", "8d", 0.0517, 0.1234, 0.5309], ["S", "4c", 0.2811, 0.25, 0.4698], ["S", "4c", 0.4148, 0.25, 0.8449], ["S", "8d", 0.1488, 0.555, 0.6076]], "relaxed_in": "r²SCAN+rVV10", "before_relaxation": {"source": "a calculated one from the Materials Project", "space_group": "Pnma", "cell": {"a": 7.425, "b": 11.214, "c": 12.079}, "sites": [["Rb", "4c", 0.0912, 0.25, 0.2272], ["Rb", "8d", 0.0678, 0.0721, 0.8617], ["Fe", "8d", 0.0503, 0.1314, 0.5285], ["S", "4c", 0.2879, 0.25, 0.4683], ["S", "4c", 0.4128, 0.25, 0.8422], ["S", "8d", 0.1424, 0.5528, 0.6057]]}}, "notes_on_the_results": {"notes": ["Through its 4 S, Fe shares edges with 2 Fe. That count leaves out Rb.", "The relaxed crystal is itself among the listed phases, one from the Materials Project, and the Materials Project or the COD lists a sample in its space group.", "The band gap is direct, at the zone-boundary point k = (0, 0.5, 0). The valence bands are as high at a point near k = (0.27, 0.33, 0), to within 0.01 eV. Here k is in the reciprocal axes of the conventional cell."], "on_the_method": {"known_error": "On compounds with a large volume per atom in our tests, it missed measured formation enthalpies by 0.06 eV per atom and volumes by 1.7% on average. Its competing phases and elements may have used any of our builds. Put on one zero, their energies agreed within 0.13 meV per atom in nine of ten, but about one magnetic run in fifty ended in another state."}}, "run_times": {"relaxation_and_ground_state": ["The learned potential PET-OMat, first guess at the structure, which DFT may not use (36 atoms): 9 s on 4 vCPUs (AMD EPYC).", "r²SCAN+rVV10 single point, 40 runs: from 13 s (36 atoms, 24 k-points, light settings) to 2.8 min (36 atoms, 24 k-points, spin-polarised, light settings) on 16 vCPUs, summing to 32 min.", "r²SCAN+rVV10 relaxation, 5 runs (36 atoms, spin-polarised): from 33 s (12 k-points, 5 steps) to 1.9 min (24 k-points, 6 steps) on 16 vCPUs (AMD EPYC), summing to 5.6 min.", "r²SCAN+rVV10 single point with band energies, 2 runs (36 atoms, 54 k-points, spin-polarised): 1.8 min (bands at 57 k-points) and 2.0 min (bands at 63 k-points) on 16 vCPUs (AMD EPYC).", "Together these used 11 vCPU-hours."]}}